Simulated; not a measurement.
{"formula": "Al2SbAs", "space_group": "P-4m2", "property": "a dopant's or impurity's charge states, levels and formation energy", "of": {"defect": "Mg on Al's site"}, "series": ["Guests on Al's site in Al2SbAs (P-4m2)", "Mg on Al's site in different crystals"], "results": {"r²SCAN+rVV10": {"method": {"name": "r²SCAN+rVV10 supercell at one k-point, searched from several starting structures in PBEsol, corrected for its size, and set against HSE06's band edges", "program": "VASP 6.6.1 for the supercells and the alignment of the band edges, and our DFT code for the host's permittivities, gap in HSE06 and competing phases, with our own scripts for the search, the relaxations and the size correction", "known_error": "As it's run here, 23 levels of single acceptors were 0.20 eV from measured ones on average, or 48% of their mean depth, and mostly too deep. It gave no value for 1 more, which may be the harder ones. The tests of the method as it's run here weren't blind: the calculation, and our rules for which values count, were refined after results on those cases had been seen, though nothing was fitted to them. With earlier builds and no larger supercell, a blind test missed our pass mark on 15 acceptors, whose depths were 0.20 eV from measured ones on average (75% of the mean depth), and mostly too large. Localised holes have come out as much as 0.8 eV too deep, which for Zn in Ga₂O₃ was 108% of the measured depth. Formation energies were checked only for 8 interstitial 3d metals in Si, and were 0.43 eV (16%) from measured ones on average, and mostly too low.", "formation_energies": "They are VASP's, all raised by 0.03 eV, which is our DFT code's difference from it on single points at a charge of −1, each with its own elements. That is because VASP's PAW files here are lighter."}, "values": {"host_band_gap_in_HSE06_eV": 1.33, "stable_charges": [0, -1], "further_charges_may_be_stable": true, "transition_levels": [{"charges": "0/-1", "above_valence_band_eV": null, "below_conduction_band_eV": null}], "formation_energy_with_fermi_level_at_valence_band_top_eV": {"0": null, "-1": 1.24}, "formation_energy_with_fermi_level_in_mid_gap_eV": 0.57, "growth_for_these_energies": {"favours_the_defect": "most", "chemical_potentials_from_elements_at_0_K_eV": {"Mg": -0.82, "Al": -0.48}, "in_equilibrium_with": ["the phases into which the crystal would decompose, in its place", "elemental Sb", "solid AlSb from the Materials Project", "solid Mg₃Sb₂ from the Materials Project"]}, "unpaired_electrons": {"0": 1, "-1": 0}}, "bader_charges": {"method": "Bader's partition of r²SCAN+rVV10's density in our DFT code, on VASP's structures and spins, in units of e. They are usually much smaller than formal charges.", "by_the_cell's_charge": {"−1": {"guest": 1.57, "atom_that_it_replaces": 1.99, "nearest_neighbours": [{"element": "Sb", "count": 2, "mean_charge": -1.96, "in_the_perfect_crystal": -1.91}, {"element": "As", "count": 2, "mean_charge": -2.11, "in_the_perfect_crystal": -2.06}]}}}, "second_code": {"method": "Our DFT code repeated the stable states in r²SCAN+rVV10 as single points on VASP's structures and spins, with its own PAW files and its own energies of the elements. It then searched each for a lower electronic state, with the spin free and the atoms held. The structures, the band edges, any change in a larger supercell and any hydrogen-like estimate are taken from the first calculation, so those aren't checked. For a localised carrier only the closed shell at its structure was repeated, since its energy is taken from that.", "formation_energy_from_the_elements_in_mid_gap": {"VASP_eV": 0.2, "dft_eV": 0.23, "difference_as_percent": 14.4}, "search_by_charge": {"−1": "It found no state more than 0.05 eV lower."}}}, "HSE06": {"method": {"name": "HSE06 supercell at one k-point, with the atoms relaxed from where r²SCAN+rVV10 left them after a search in PBEsol, and corrected for its size", "program": "Our DFT code, after the semilocal runs in VASP 6.6.1, with our own scripts for the search, the relaxations and the size correction", "known_error": "As it's run here, 22 levels of single acceptors were 0.12 eV from measured ones on average, or 29% of their mean depth. It gave no value for 2 more, which may be the harder ones. The tests of the method as it's run here weren't blind: the calculation, and our rules for which values count, were refined after results on those cases had been seen, though nothing was fitted to them. It usually binds a localised hole less deeply than the study in r²SCAN does."}, "values": {"host_band_gap_eV": 1.34, "stable_charges": [0, -1], "further_charges_may_be_stable": true, "transition_levels": [{"charges": "0/-1", "above_valence_band_eV": null, "below_conduction_band_eV": null}]}}, "DD-RSH-CAM": {"method": {"name": "DD-RSH-CAM supercell at one k-point, with the atoms relaxed from where r²SCAN+rVV10 left them after a search in PBEsol, and corrected for its size", "program": "Our DFT code, after the semilocal runs in VASP 6.6.1, with our own scripts for the search, the relaxations and the size correction", "known_error": "As it's run here, 20 levels of single acceptors were 0.53 eV from measured ones on average, or 122% of their mean depth, and mostly too deep. We count that as a miss. It gave no value for 4 more, which may be the harder ones. The tests of the method as it's run here weren't blind: the calculation, and our rules for which values count, were refined after results on those cases had been seen, though nothing was fitted to them. Localised holes have come out over 1 eV too deep, which for Li in MgO is over 150% of the measured depth."}, "values": {"host_band_gap_eV": 1.42, "stable_charges": [0, -1], "further_charges_may_be_stable": true, "transition_levels": [{"charges": "0/-1", "above_valence_band_eV": 0.36, "below_conduction_band_eV": 1.06, "doubt": "Its hole may be widely spread, which in so small a cell makes it too deep"}]}}}, "formation_energy_from_the_elements_in_mid_gap": {"about": "The guest comes from its element at 0 K, and any atom that it replaces returns to its own, so no compound limits their chemical potentials. The Fermi level is in the middle of HSE06's gap, and each method has its own lowest charge there. The elements have r²SCAN's structures and magnetic orders in each method, but for weak moments and moves worth under 0.05 eV, and any change that r²SCAN found in a larger supercell is added in each. Unless it's noted otherwise, the r²SCAN and rev-vdW-DF2 values are VASP's, shifted by our DFT code's difference from it on single points in r²SCAN. The HSE06 value comes from the same code and supercells as its levels, with no dispersion forces. The rev-vdW-DF2 value comes from single points in VASP on r²SCAN's structures and spins, at each charge within 0.5 eV of the lowest in r²SCAN. HSE06's and rev-vdW-DF2's formation energies haven't been checked against measurements.", "r²SCAN+rVV10": {"program": "VASP, shifted towards our DFT code", "charge": -1, "energy_eV": 0.23}, "HSE06": {"no_value": "It isn't settled in this method."}, "rev-vdW-DF2": {"program": "VASP, shifted towards our DFT code", "charge": -1, "energy_eV": 0.3}, "agreement": {"on_the_sign": "they agree", "spread_eV": 0.07, "spread_as_percent_of_the_mean_size": 26}}, "explaining_quantities": {"about": "These are for the first supercell, and the charges that came out stable, except those whose energy is only an estimate. Each functional relaxes from the last one's structure, and stops once it's predicted to gain under 8 meV more (16 in r²SCAN, after its first step), so distances may be a few hundredths of an Å off its own minimum, or still the last one's. One k-point can split bonds that should be equal, by as much as 6% for a soft centre in a narrow gap, and so a splitting of that size doesn't show a real distortion. A guest's move off its site may be false too. Orbitals are Kohn–Sham ones at the supercell's one k-point, which misses the band edges, and count from that functional's own valence-band top with no correction for the cell's charge, so they aren't transition levels. The nearest atoms needn't all be bonded.", "host_band_edges_on_r²SCAN+rVV10's_structure_with_the_mean_potentials_aligned": {"r²SCAN+rVV10": {"valence_band_top_eV": 0.0, "conduction_band_bottom_eV": 1.02}, "HSE06": {"valence_band_top_eV": -0.25, "conduction_band_bottom_eV": 1.08}}, "host_static_permittivity_in_r²SCAN_principal_values": [11.1, 11.1, 11.2], "r²SCAN+rVV10": {"moments_and_shares": "within VASP's atomic spheres", "nearest_atoms_of_the_replaced_atom_Å": {"As": [2.49, 2.5], "Sb": [2.63, 2.63]}, "by_charge": {"0": {"is_settled": false, "nearest_atoms_Å": {"As": [2.56, 2.56], "Sb": [2.8, 2.81]}, "guest_off_its_site_Å": 0.17, "largest_move_of_a_host_atom_Å": 0.16, "percent_of_the_trapped_carrier_on_the_guest": 3}, "-1": {"no_atom_moved_in_this_functional": true, "nearest_atoms_Å": {"As": [2.58, 2.58], "Sb": [2.72, 2.72]}, "guest_off_its_site_Å": 0.09, "largest_move_of_a_host_atom_Å": 0.13, "the_cell's_moment_μB": 0, "highest_filled_orbital": {"eV": 0.0, "percent_on_the_guest": 3}, "lowest_empty_orbital": {"eV": 1.55, "percent_on_the_guest": 1}}}}, "HSE06": {"moments_and_shares": "Hirshfeld's and Voronoi's, in our DFT code", "nearest_atoms_of_the_replaced_atom_Å": {"As": [2.5, 2.5], "Sb": [2.62, 2.62]}, "by_charge": {"-1": {"is_settled": false, "nearest_atoms_Å": {"As": [2.59, 2.59], "Sb": [2.72, 2.72]}, "guest_off_its_site_Å": 0.08, "largest_move_of_a_host_atom_Å": 0.13, "the_cell's_moment_μB": 0, "highest_filled_orbital": {"eV": -0.04, "percent_on_the_guest": 7}, "lowest_empty_orbital": {"eV": 1.89, "percent_on_the_guest": 2}}}}, "DD-RSH-CAM": {"moments_and_shares": "Hirshfeld's and Voronoi's, in our DFT code", "nearest_atoms_of_the_replaced_atom_Å": {"As": [2.5, 2.5], "Sb": [2.62, 2.62]}, "by_charge": {"0": {"nearest_atoms_Å": {"As": [2.56, 2.56], "Sb": [2.81, 2.81]}, "largest_move_of_a_host_atom_Å": 0.16, "the_cell's_moment_μB": 1, "moment_on_the_guest_μB": 0.05, "highest_filled_orbital": {"eV": -0.25, "percent_on_the_guest": 4}, "lowest_empty_orbital": {"eV": 0.55, "percent_on_the_guest": 7}}, "-1": {"no_atom_moved_in_this_functional": true, "nearest_atoms_Å": {"As": [2.59, 2.59], "Sb": [2.71, 2.71]}, "guest_off_its_site_Å": 0.09, "largest_move_of_a_host_atom_Å": 0.13, "the_cell's_moment_μB": 0, "highest_filled_orbital": {"eV": -0.05, "percent_on_the_guest": 7}, "lowest_empty_orbital": {"eV": 1.96, "percent_on_the_guest": 2}}}}}, "structure": {"host": {"relaxed_in": "r²SCAN+rVV10", "relaxed_by": "our DFT code", "cell": {"a": 4.179, "c": 5.918}, "sites": [["Al", "2g", 0, 0.5, 0.2691], ["Sb", "1a", 0, 0, 0], ["As", "1c", 0.5, 0.5, 0.5]], "starting_structure": "an ordered model of a disordered alloy, made by putting other elements into a structure from the Materials Project or the Crystallography Open Database and relaxing it with the learned potential PET-OMat"}, "defect_in_r²SCAN+rVV10": {"supercell_vectors_Å": [[-4.179, -8.358, -5.918], [4.179, -8.358, 5.918], [-8.358, 4.179, 5.918]], "the_16_nearest_atoms_from_the_guest_by_charge_Å": {"0, not settled": [["As", -2.23, -0.01, 1.25], ["As", 2.22, 0.01, 1.27], ["Sb", 0.0, 2.08, -1.87], ["Sb", 0.0, -2.09, -1.87], ["Al", 2.12, -2.07, 2.58], ["Al", 2.12, 2.08, 2.58], ["Al", -2.14, 2.06, 2.58], ["Al", -2.13, -2.07, 2.58], ["Al", -0.01, 4.1, -0.15], ["Al", 0.0, -4.11, -0.13], ["Al", 4.22, 0.01, -0.13], ["Al", -4.22, -0.02, -0.17], ["Al", -2.12, 2.09, -3.4], ["Al", 2.12, 2.09, -3.41], ["Al", 2.12, -2.1, -3.4], ["Al", -2.13, -2.12, -3.4]], "-1": [["As", 2.2, 0.0, 1.34], ["As", -2.21, -0.01, 1.33], ["Sb", -0.01, -2.1, -1.73], ["Sb", 0.0, 2.09, -1.74], ["Al", -2.14, 2.07, 2.65], ["Al", -2.13, -2.08, 2.65], ["Al", 2.13, 2.07, 2.65], ["Al", 2.14, -2.07, 2.66], ["Al", -0.01, 4.13, -0.12], ["Al", 0.01, -4.14, -0.11], ["Al", 4.21, 0.01, -0.04], ["Al", -4.21, -0.02, -0.08], ["Al", 2.08, 2.1, -3.29], ["Al", 2.07, -2.12, -3.28], ["Al", -2.08, 2.11, -3.3], ["Al", -2.08, -2.13, -3.29]]}}}, "notes": {"on all the methods": ["Charges from +1 to −1 were calculated, in a supercell of 48 atoms whose images lie 11.1 Å apart. There, at one mean-value k-point, away from Γ, VASP relaxed 27 defect structures with PBEsol, and then, with r²SCAN+rVV10, the best at each charge that the defect held. A relaxation stops, often at its first step in the second functional, once it is predicted to gain under 4 meV more in the first or 8 meV in the second (16 after its first step), and that gain is counted. One that runs out of steps may have up to 50 meV left. The size correction (after Kumagai and Oba) uses a static permittivity of 11.1 to 11.2 by axis. Of the structures in PBEsol, 16 began from random distortions, at charges of 0 and −1, and one of these came to no usable end. Where PBEsol left other forms near the best there, the lowest few were relaxed in r²SCAN+rVV10 too. That stage found no clearly lower state that is counted.", "Only the nearest neighbours are listed, so longer bonds may be left out.", "Every value leaves out spin–orbit coupling, which in r²SCAN+rVV10 narrows the host's gap by 0.17 eV (17%).", "The host was relaxed with its symmetry kept. On a coarser k-mesh that both codes took, VASP's gap with the supercell's PAW files differs from our DFT code's in HSE06 by +0.025 eV (+1.9%), and in DD-RSH-CAM by +0.101 eV (+7.2%). The conduction-band bottom is set by our DFT code's gap, so depths below it from VASP's cells would change by as much against VASP's own.", "DD-RSH-CAM's share of exact exchange comes from the electronic permittivity in r²SCAN, and wasn't made self-consistent. Fitted to the screening in the random-phase approximation on r²SCAN's bands, its inverse range is 1.17 Å⁻¹.", "The search can still miss a lower structure. In 91 settled defects of a random sample, twelve further random starting structures at each charge that they held lowered the least energy at some Fermi level by over 0.1 eV in 11, in r²SCAN's first supercell. The median of those falls was 0.4 eV (17% of the gap), and the largest 1.9 eV. Counting unstable charges too, 27 of 424 states fell by over 0.1 eV. This record's values include no such further random structures.", "These energies are the first supercell's alone, at one k-point. ", "To scale any error here, 0.1 eV is 7.5% of this crystal's gap in HSE06. The tests and other runs of ours that the methods' notes cite mostly used earlier builds of the programs."], "on r²SCAN+rVV10": ["Aligned by the mean electrostatic potential, HSE06's valence-band top lies 0.25 eV below r²SCAN+rVV10's, and its conduction-band bottom 0.06 eV above r²SCAN+rVV10's, whose gap is 1.02 eV with the supercell's settings. Unless it is said below, a deep level stays put while those edges move, so its depth changes by that edge's shift.", "With r²SCAN+rVV10, VASP also ran the states that are stable or nearly so in a larger supercell, of 96 atoms whose images lie 14.5 Å apart, but at a charge of 0, a carrier that was held in the first cell didn't stay localised there by our test, which can be too strict. So they all keep the first cell's energies, of which that state's is less sure than usual. In the larger cell the trapped hole spread out. So it isn't settled that the hole traps itself, and its trapped structure may come from the first cell's small size.", "It isn't known whether the defect can turn positive.", "At a charge of −1, it has 2 As at 2.58 Å and 2 Sb at 2.72 Å, where Al had 2 As at 2.50 Å and 2 Sb at 2.63 Å. At a charge of 0 the defect has the localised hole. 27% of its orbital is on one Sb, with 47% in all on three more Sb, up to 7.1 Å away. The first Sb's 3 bonds to Al, of 2.60 Å, lengthen by between 0.01 and 0.06 Å, and its bond to Mg, of 2.72 Å, lengthens by 0.09 Å.", "These energies put the crystal 37 meV per atom above its competing phases of other formulas, so it is taken as level with them, which narrows the chemical potentials' range or fixes them.", "The following capture's numbers are only for information, and aren't settled, since the energy of one of its two charges isn't. At a charge of 0 the defect can capture an electron from the conduction-band bottom, which frees 0.92 eV. The atoms then move, by 1.5 amu^½ Å in mass-weighted distance, and give 0.18 eV to phonons, so the emission peaks at 0.75 eV. Of that relaxation, 0.03 eV is the correction for the cell's size, mostly for the ions' polarisation beyond it. The motion and its forces are only those within the cell. By the forces that set off that motion, the phonons' mean energy is 35 meV, and so the Huang–Rhys factor is 5.0. That makes the band 0.19 eV wide at half its height in the cold, and 0.24 eV at 300 K. The two states' parabolas cross 0.79 eV up, which is the classical barrier to capture without light. Any error in HSE06's gap passes into these energies.", "At a charge of 0 the hole was trapped only in the first supercell, so it may be shallow, and that charge's energy and levels aren't settled.", "These numbers aren't settled, and are only for information. With the Fermi level at the valence-band top, the formation energy came out at 0.83 eV at a charge of 0. A localised carrier's energy is from an orbital of the distorted cell without it, and moves with its band edge from r²SCAN to HSE06. Counted from the valence-band top, the runs put the level (0/−1) at 0.41 eV.", "With the Fermi level less than 0.09 eV below the conduction-band bottom its energy is below zero, so it would form until it had pushed the Fermi level back.", "The chemical potentials rest on energies at 0 K in r²SCAN+rVV10, by our DFT code, of the elements, the host and any competing phases, each relaxed within its symmetry and searched for lower magnetic states in small cells. Those phases were picked from lists of known and predicted crystals by earlier calculations and learned potentials' estimates, so one may have been missed. Unmeasured cells that seem to be only the host with a little of the guest weren't counted."], "on HSE06": ["Our DFT code then relaxed the perfect cell and three of the defect's structures in HSE06, on the same lattice but without dispersion forces. The perfect cell's atoms moved by up to 0.01 Å, which gained 0.01 eV, and the defect's structures were given the same moves beforehand. The valence-band top and the gap of 1.34 eV are HSE06's by our DFT code for the crystal's own cell, whose atoms were relaxed likewise, but on a k-mesh and with its symmetry kept. That widened the gap by 0.01 eV.", "At each structure's end our DFT code searched for a lower electronic state, with the net spin free. The atoms were held in that search, so it can miss a state that is lower only once they have moved. For the states that count it found none more than 0.03 eV lower.", "With r²SCAN+rVV10, VASP also ran the states that are stable or nearly so in a larger supercell, of 96 atoms whose images lie 14.5 Å apart, but at a charge of 0, a carrier that was held in the first cell didn't stay localised there by our test, which can be too strict. So they all keep the first cell's energies, of which that state's is less sure than usual.", "As the Fermi level rises through the gap, the defect's charge goes from 0 to −1. (0/−1) isn't settled: at a charge of 0, the study in r²SCAN, with self-interaction taken out, traps its hole, and the hybrid binds it less than that study does, and by under 0.6 eV if at all, starting from a structure from that study. It isn't known whether the defect can turn positive.", "Counting from the valence-band top, the study from r²SCAN+rVV10's energies, in HSE06's gap of 1.33 eV on r²SCAN's structure, has (0/−1) at 0.41 eV. That study's energy at a charge of 0 isn't plain r²SCAN's, whose self-interaction tends to spread a carrier. The trapped hole's energy is taken from its orbital, as calculated in the same structure without that carrier. Not all of that study's levels are settled.", "At a charge of −1, it has 2 As at 2.59 Å and 2 Sb at 2.72 Å, where Al had 2 As at 2.50 Å and 2 Sb at 2.62 Å.", "The defect's own relaxation in HSE06 gained 0.00 eV at −1. With self-interaction taken out, the study in r²SCAN traps a hole 0.41 eV from the valence-band top, at a charge of 0. Methods can differ by half an eV or more on such a carrier, even on one structure.", "These further numbers aren't settled. A state at a charge of 0 isn't counted, since a carrier is bound less than in r²SCAN with its self-interaction taken out. If it is counted, then by HSE06's own states, at 0 and −1, (0/−1) lies 0.30 eV above the valence-band top. The energy of so spread a hole depends on the cell. At its one k-point, the perfect crystal's highest filled level lies 0.36 eV below the valence-band top, and the hole gains up to 0.11 eV by exchange with itself.", "No starting structure put a second hole into the first one's distortion, so a state with two may lie lower than any here, which would deepen its level or add one."], "on DD-RSH-CAM": ["Our DFT code then relaxed the perfect cell and three of the defect's structures in DD-RSH-CAM, on the same lattice but without dispersion forces. The perfect cell's atoms moved by up to 0.01 Å, which gained 0.00 eV, and the defect's structures were given the same moves beforehand. The valence-band top and the gap of 1.42 eV are DD-RSH-CAM's by our DFT code for the crystal's own cell, whose atoms were relaxed likewise, but on a k-mesh and with its symmetry kept. That widened the gap by 0.01 eV. DD-RSH-CAM's share of exact exchange falls from 100% at short range to 11% at long range, which is the inverse of the crystal's electronic permittivity, and is half way between at 0.4 Å.", "A carrier is widely spread in the hybrid. In so small a cell such a hole's exchange with itself and the size correction tend to make its level too deep, and it may really be shallow.", "At each structure's end our DFT code searched for a lower electronic state, with the net spin free. The atoms were held in that search, so it can miss a state that is lower only once they have moved. For the states that count it found none more than 0.03 eV lower.", "With r²SCAN+rVV10, VASP also ran the states that are stable or nearly so in a larger supercell, of 96 atoms whose images lie 14.5 Å apart, but at a charge of 0, a carrier that was held in the first cell didn't stay localised there by our test, which can be too strict. So they all keep the first cell's energies, of which that state's is less sure than usual.", "As the Fermi level rises through the gap, the defect's charge goes from 0 to −1. (0/−1) lies 0.36 eV above the valence-band top and 1.06 eV below the conduction-band bottom. No positive state was found to be stable in the gap (but no starting structure put a second hole into the first one's distortion).", "Counting from the valence-band top, the study from r²SCAN+rVV10's energies, in HSE06's gap of 1.3 eV, has (0/−1) at 0.41 eV. That puts (0/−1) 0.92 eV below HSE06's conduction-band bottom. That study's energy at a charge of 0 isn't plain r²SCAN's, whose self-interaction tends to spread a carrier. The trapped hole's energy is taken from its orbital, as calculated in the same structure without that carrier. Not all of that study's levels are settled.", "At a charge of −1, it has 2 As at 2.59 Å and 2 Sb at 2.71 Å, where Al had 2 As at 2.50 Å and 2 Sb at 2.62 Å. At a charge of 0, with one unpaired electron and 50% of the atoms' spin on two Sb, it has 2 As at 2.56 Å and 2 Sb at 2.81 Å, where Al had 2 As at 2.50 Å and 2 Sb at 2.62 Å.", "The defect's own relaxation in DD-RSH-CAM gained 0.01 eV at 0 and 0.00 eV at −1. At a charge of 0 a carrier has a wide orbital, which in so small a cell gains up to 0.18 eV too much by exchange with itself, so it may be bound that much less. With self-interaction taken out, the study in r²SCAN traps a hole 0.41 eV from the valence-band top, at a charge of 0. Methods can differ by half an eV or more on such a carrier, even on one structure.", "The following capture's numbers are only for information, and aren't settled, since a carrier has a wide orbital, which so small a cell confines. At a charge of 0 the defect can capture an electron from the conduction-band bottom, which frees 1.06 eV. The atoms then move, by 1.6 amu^½ Å in mass-weighted distance, and give 0.21 eV to phonons, so the emission peaks at 0.85 eV. Of that relaxation, 0.03 eV is the correction for the cell's size, mostly for the ions' polarisation beyond it. The motion and its forces are only those within the cell. By the forces that set off that motion, the phonons' mean energy is 36 meV, and so the Huang–Rhys factor is 5.7. That makes the band 0.20 eV wide at half its height in the cold, and 0.26 eV at 300 K. The two states' parabolas cross 0.88 eV up, which is the classical barrier to capture without light. Any error in DD-RSH-CAM's gap passes into these energies."]}, "run_times": ["HSE06 single point, with a search for lower states, in our DFT code (48 atoms): 80 s on 8 vCPUs (AMD EPYC).", "HSE06 relaxation, with a search for lower states, in our DFT code, 4 runs (48 atoms): 55 to 341 s each on 8 vCPUs (AMD EPYC, Intel Xeon).", "HSE06 band edges of the host in our DFT code (4 atoms): 5 s on 16 vCPUs (AMD EPYC).", "HSE06 relaxation of the host's own cell in our DFT code (4 atoms): 9 s on 8 vCPUs (AMD EPYC).", "HSE06 band edges of the host in our DFT code (4 atoms): 7 s on 8 vCPUs (AMD EPYC).", "DD-RSH-CAM single point, with a search for lower states, in our DFT code, 2 runs (48 atoms): 65 to 116 s each on 8 vCPUs (AMD EPYC).", "DD-RSH-CAM relaxation, with a search for lower states, in our DFT code, 4 runs (48 atoms): 111 to 730 s each on 8 vCPUs (AMD EPYC, Intel Xeon).", "DD-RSH-CAM band edges of the host in our DFT code (4 atoms): 6 s on 16 vCPUs (AMD EPYC).", "DD-RSH-CAM relaxation of the host's own cell in our DFT code (4 atoms): 16 s on 8 vCPUs (Intel Xeon).", "DD-RSH-CAM band edges of the host in our DFT code (4 atoms): 11 s on 8 vCPUs (AMD EPYC).", "HSE06 single point of a reference in our DFT code, 2 runs (1 to 2 atoms): 11 to 17 s each on 8 vCPUs (AMD EPYC).", "r²SCAN+rVV10 single point, with a search for lower states, in our DFT code, 3 runs (48 atoms): 30 to 87 s each on 8 vCPUs (AMD EPYC, Intel Xeon).", "r²SCAN+rVV10 single point of a reference in our DFT code, 2 runs (1 to 2 atoms): 4 s each on 8 vCPUs (AMD EPYC)."]}